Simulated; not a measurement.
{"fragment": "AlCp", "formula": "AlC5H5", "abbreviations": {"Cp": "cyclopentadienyl, C5H5"}, "face": "RhAl(110)", "about": "Part of a network of reactions for the thermal atomic layer deposition of RhAl on itself. The slab was cut from the crystal at rev-vdW-DF2's lattice (a = 2.990 Å), and is 6.4 Å thick, with its lowest 50% of atoms held and Al and Rh outermost. In rev-vdW-DF2 it had the lowest surface energy of 8 endings of 5 low-index faces that aren't polar, each in its smallest cell, at chemical potentials midway between those of the film's equilibria with its two neighbouring solids. In rev-vdW-DF2's tests of this slab with Cl, CO and an adatom, a finer k-mesh than the energies' moved an energy of adsorption by up to 0.04 eV (2.3%), a wider cell (where the site was the same) by 0.009 eV (0.5%), and more held layers by 0.06 eV (3.7%), where the percentages are of those energies' mean size.", "method": "Plane-wave PAW DFT. rev-vdW-DF2 made the structures and vibrations, from starts that learned potentials proposed, and r²SCAN+rVV10, optB88-vdW and RPBE are single points on those structures. optB88-vdW is close kin to rev-vdW-DF2, so their agreement shows little, and RPBE has no dispersion, so it binds large fragments too weakly. A star marks what is adsorbed. Each fragment is alone in its cell on a clean face, where a film that grows is crowded and rough. Energies are electronic, with no zero-point energy unless they say so. The slab is Al32Rh32, with its lowest 32 atoms held, in a cell of 1.01 nm² by 25 Å, with a dipole correction. Its k-mesh is 2×2 shifted for structures and 3×3 for energies, which are extrapolated from a Gaussian smearing of 0.2 eV. Each energy had a search for lower electronic states. rev-vdW-DF2's also tested for a magnet, and the other methods have spin only where it found one. Free molecules and solids were relaxed in rev-vdW-DF2 too, in cells and meshes of their own, and each method has one cutoff for them and the slab. Atoms count as bonded within 1.22 times the sum of their covalent radii plus 0.1 Å, and hollows of different stacking aren't told apart. Wavenumbers are with the slab held still, so by the reduced mass the stretch of a bond to one of its atoms is too low, by up to about half where that atom is much the lighter.", "search": "The learned potential PET-MAD relaxed 112 starts, which were made by docking it at random sites. It then tried 96 changes to the lowest. Another learned potential relaxed 144 more starts. DFT relaxed 4 of the proposed structures.", "known_errors": ["Against 9 binding energies of H, O and small molecules on Ru, Rh and Ir, derived from measurements, the mean absolute error was 0.33 eV (29% of the mean size) in rev-vdW-DF2, 0.49 (43%) in r²SCAN+rVV10, 0.33 (29%) in optB88-vdW and 0.29 (25%) in RPBE. In rev-vdW-DF2, all of them were too strong. RPBE's error is mostly that of NH₃ and two alkanes, which it binds too weakly or not at all. In rev-vdW-DF2, 7 differences between them of over 0.2 eV (0.61 on average) were 25% off, and 100% had the right sign. So rev-vdW-DF2 missed our pass mark (0.2 eV and 25%, with differences under 50% off and 85% right in sign). Trends between faces are barely tested. No measured case had a halogen, a precursor or a large ligand, or was on Mo or a compound.", "In all 26 whole reactions that were checked against tabulated enthalpies (of metal halides, carbonyls and RuO₄), all four methods put the way from the gaseous precursor to the film too far uphill, by a mean 1.6 to 1.9 eV a molecule (47% to 57% of the mean size). Their spread doesn't show this error, and how it's shared among the steps is unknown.", "A random 75 early fragments were searched again, about three times as hard and from another seed. In rev-vdW-DF2 that found a state over 0.1 eV lower (3% of a mean formation energy) in 6 of them, by at most 0.8 eV. The larger ones among them had had about 50 to 65 starts on PET-MAD, where later ones have 112."], "adsorption_energy_eV": {"reaction": "AlCp(g) → Al(Cp)*", "rev-vdW-DF2": -3.1, "r²SCAN+rVV10": -3.6, "optB88-vdW": -3.04, "RPBE": -2.41, "range": "1.19 eV, 39% of their mean size (0.56 eV without RPBE)", "signs": "agree"}, "formation_energy_eV": {"reaction": "Al(solid) + 5 CH4(g) → Al(Cp)* + 7.5 H2(g)", "rev-vdW-DF2": 3.62, "r²SCAN+rVV10": 4.15, "optB88-vdW": 3.54, "RPBE": 4.81, "range": "1.27 eV, 32% of their mean size (0.61 eV without RPBE)", "signs": "agree"}, "desorption": {"about": "Whole, by detailed balance with an ideal gas, assuming that every collision sticks with no barrier, on 15 sites a nm². It may react sooner. The adsorbate's atoms vibrate harmonically on a rigid slab, with imaginary modes and those under 50 cm⁻¹ raised to that, which understates the entropy of what is loosely bound.", "°C": [200, 300, 400], "rev-vdW-DF2_zero_point_change_on_adsorbing_eV": 0.05, "free_energy_of_adsorption_at_10_Pa_eV": {"rev-vdW-DF2": [-1.85, -1.6, -1.36], "r²SCAN+rVV10": [-2.35, -2.1, -1.86], "optB88-vdW": [-1.79, -1.55, -1.31], "RPBE": [-1.16, -0.92, -0.68]}, "log10_rate_constant_per_s": {"rev-vdW-DF2": [-15.8, -10.2, -6.4], "r²SCAN+rVV10": [-21.1, -14.6, -10.1], "optB88-vdW": [-15.2, -9.7, -5.9], "RPBE": [-8.5, -4.2, -1.2], "range": [12.6, 10.4, 8.9], "range_without_RPBE": [5.9, 4.9, 4.2]}}, "in_rev-vdW-DF2": {"bonded": "Al to 2 Al and 2 Rh", "bonds_to_the_slab_Å": {"Al1–Rh(s)": [2.47, 2.48], "Al1–Al(s)": [2.92, 2.92]}, "own_bonds_Å": {"Al1–C2": 2.25, "Al1–C4": 2.25, "C2–C4": 1.43, "Al1–C6": 2.25, "C4–C6": 1.43, "Al1–C8": 2.25, "C6–C8": 1.42, "Al1–C10": 2.25, "C2–C10": 1.42, "C8–C10": 1.43}, "bader_charge_e": 1.0, "bader_charges_e": {"Al1": 1.74, "C2": -0.21, "C4": -0.23, "C6": -0.21, "C8": -0.21, "C10": -0.22}, "work_function_eV": {"clean": 5.05, "with_it": 4.25}, "d_band_centre_of_the_bonded_atoms_when_clean_eV": -1.61, "largest_move_of_a_slab_atom_Å": 0.09, "wavenumbers_cm-1": "36 39 49 114 136 146 254 258 453 594 594 791 794 818 840 840 884 885 1002 1004 1052 1054 1116 1246 1338 1338 1417 1418 3133 3135 3146 3150 3158", "structure_Å": "Al1 0.00 0.00 1.88; C2 -0.58 -1.08 3.77; H3 -1.09 -2.04 3.71; C4 0.83 -0.89 3.77; H5 1.59 -1.67 3.73; C6 1.08 0.52 3.78; H7 2.06 1.00 3.75; C8 -0.18 1.19 3.78; H9 -0.33 2.26 3.75; C10 -1.20 0.20 3.77; H11 -2.27 0.38 3.73; Al(s) -1.78 1.26 -0.06; Al(s) 1.78 -1.26 -0.06; Rh(s) -0.84 -1.19 -0.12; Rh(s) 0.84 1.19 -0.12"}, "run_times": ["a search for a fragment's poses with the learned potential PET-MAD (75 atoms): 710 s on 16 vCPUs (Intel Xeon).", "relaxations with a learned potential, and not DFT (75 atoms): 13 s on one shared H100.", "rev-vdW-DF2 relaxation of a slab, 5 runs (64 to 75 atoms): 21 to 484 s each on 16 vCPUs (AMD EPYC, Intel Xeon).", "rev-vdW-DF2 single point on a slab, with a search for lower electronic states, 3 runs (64 to 75 atoms): 12 to 267 s each on 16 vCPUs (AMD EPYC, Intel Xeon).", "r²SCAN+rVV10 single point on a slab, with a search for lower electronic states, 2 runs (64 to 75 atoms): 72 to 77 s each on 16 vCPUs (AMD EPYC).", "optB88-vdW single point on a slab, with a search for lower electronic states, 2 runs (64 to 75 atoms): 21 to 41 s each on 16 vCPUs (AMD EPYC).", "RPBE single point on a slab, with a search for lower electronic states, 2 runs (64 to 75 atoms): 18 to 19 s each on 16 vCPUs (AMD EPYC).", "rev-vdW-DF2 force constants of an adsorbate by finite differences in the DFT code, 2 runs (75 atoms): 360 to 515 s each on 16 vCPUs (AMD EPYC, Intel Xeon)."]}